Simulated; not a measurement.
{"formula": "SrCa5Te6", "space_group": "C2/m", "property": "refractive index and optical absorption", "method": {"name": "r²SCAN+rVV10 by independent particles, moved to HSE06's gap, without excitons, local fields, phonons or spin–orbit coupling", "program": "dft", "known_error": "In our tests on 54 crystals with direct gaps over 1.2 eV, it missed the refractive index measured below the gap by 3% on average, while Abbe numbers were about a quarter too high, and absorption near the edge was often only half the measured."}, "notes": ["If p, d or f levels of Te form a band edge, spin–orbit coupling mixes them, which can brighten a weak or forbidden transition, though not one that parity forbids.", "The onsets share the error of HSE06's gap. In our tests on 150 semiconductors to which it gave 1 to 4 eV, HSE06 missed the measured gap by 0.3 eV on average, and was up to about 1 eV too narrow in ionic ones.", "Coordinates of k are in the reciprocal axes of the conventional cell.", "The remaining notes are on the crystal's structure and ground state.", "The gap in r²SCAN+rVV10 is typically 20 to 30% too narrow, by our tests.", "With spin–orbit coupling a gap in r²SCAN+rVV10 is usually too narrow, so it needn't be nearer the real one than the gap without."], "caution": "Some of these results are doubtful; see the notes after them.", "values": {"refractive_index_at_long_wavelengths": 2.41, "electronic_permittivity": 5.82, "refractive_index_at_589_nm": 2.59, "birefringence_at_long_wavelengths": 0.0, "birefringence_at_589_nm": 0.0, "abbe_number": null, "onset_of_direct_absorption_at_1_per_μm_eV": 3.35, "onset_above_band_gap_eV": 1.05, "onset_of_direct_absorption_at_10_per_μm_eV": 3.46, "direct_absorption_at_589_nm_per_μm": 0, "efficiency_of_an_ideal_solar_cell_0.5_μm_thick_by_direct_absorption_percent": 1.4}, "structure": {"cell": {"a": 7.842, "b": 13.582, "c": 7.838, "beta": 109.48}, "sites": [["Sr", "2a", 0, 0, 0], ["Ca", "2d", 0, 0.5, 0.5], ["Ca", "4g", 0, 0.3328, 0], ["Ca", "4h", 0, 0.165, 0.5], ["Te", "4i", 0.2559, 0, 0.746], ["Te", "8j", 0.2447, 0.3297, 0.7456]], "relaxed_in": "r²SCAN+rVV10", "starting_structure": "a calculated one from the Alexandria database"}, "ground_state": {"method": "r²SCAN+rVV10", "program": "dft", "energy_above_hull_meV_per_atom": 6, "magnetic_order": "none"}, "notes_on_the_results": {"notes": ["Every transition is moved up by 0.42 eV, which makes the least direct gap 3.04 eV, as in HSE06. The band gap in HSE06 is 2.31 eV, and without phonons nothing is absorbed between the two.", "The transition across r²SCAN+rVV10's least direct gap, at a point near k = (0, 0.82, 0), is forbidden or nearly so: its Kane energy 2|p|²/m is under 0.01 eV. The first transition at that point whose mean Kane energy is 1 eV or more lies 0.44 eV higher.", "Direct absorption that is under 1 per μm, but can still matter in a thick piece, begins at the least direct gap of 3.04 eV.", "The polarisations' onsets lie close together: their spread, from where one reaches 1 per μm to where all do, is 0.02 eV.", "Up to 10 eV, the mean ε₂, smoothed, has a peak of 10 at 5.8 eV.", "The index rises by 0.1557 from 656 to 486 nm, for an Abbe number of 10.2, which doesn't count, since with phonons the crystal would absorb some of that light across its indirect gap.", "Sunlight (AM1.5G) offers 8.8 mA/cm² above the band gap of 2.31 eV, of which a film 500 nm thick on a mirror, with no reflection at its front, absorbs 0.8 by direct transitions. With only the radiative loss of a perfect absorber with that gap, a film's efficiency would be 1.4%. With so indirect a gap a real film also absorbs with a phonon's help, as silicon does, and could be far more efficient.", "Spin–orbit coupling, which is left out, narrows the least direct gap by 0.23 eV, and may move the onsets by as much. A solar cell's efficiency could be far from this one."]}, "run_times": {"this_property": ["HSE06 single point with band energies (12 atoms, 3×3×3 k-mesh, bands at 5 k-points): 27 s on 16 vCPUs (AMD EPYC).", "r²SCAN+rVV10 single point with independent-particle optics, 2 runs (12 atoms, 36 k-points): 37 s (1 k-point for the optics, 58 empty bands) and 11 min (98 empty bands) on 4 vCPUs (AMD EPYC).", "Together these used 55 vCPU-minutes."]}}